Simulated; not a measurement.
{"formula": "LaCu2InO4", "space_group": "P-3m1", "property": "Bader charges", "method": {"name": "r²SCAN, with Bader's analysis of the density", "program": "our DFT code", "known_error": "In our tests on over 100 crystals, our DFT code's and VASP's mean charges of an element differed by 0.01 e in the median, and by about 0.3 e at most, in perchlorates, where our DFT code's match a calculation with all the electrons."}, "notes": ["Sites are numbered by element in the order of the structure's list, and are given only where an element's atoms differ by 0.05 e or more.", "A Bader charge is not an oxidation state: in a salt it's usually smaller, and in an alloy it also counts how the atoms share the space.", "Our own script averages the atoms' charges, and gives any maximum of the density on a bond between two like atoms of a non-metal or metalloid to those atoms.", "The remaining notes are on the crystal's structure and ground state.", "r²SCAN binds monovalent Cu in oxides too weakly against divalent Cu and the metal, by about 0.1 eV for each Cu atom in our test against measurement. So it makes Cu₂O unstable against CuO and Cu, though the real one is stable.", "r²SCAN puts Cu's and Ag's filled d levels too high, so such a compound's gap is typically 0.8 to 1.5 eV too narrow, and can close."], "structure": {"cell": {"a": 3.607, "c": 11.379}, "sites": [["La", "1a", 0, 0, 0], ["Cu", "2d", "1/3", "2/3", 0.2604], ["In", "1b", 0, 0, 0.5], ["O", "2d", "1/3", "2/3", 0.1021], ["O", "2d", "1/3", "2/3", 0.4196]], "relaxed_in": "r²SCAN", "starting_structure": "a calculated one from the Open Quantum Materials Database"}, "values": {"mean_charges_e": {"La": 2.09, "Cu": 0.56, "In": 1.91, "O": -1.28}, "charges_of_unlike_sites_e": {"O1": -1.32, "O2": -1.23}, "mean_basin_volumes_Å3": {"La": 18.2, "Cu": 19.9, "In": 13.8, "O": 14.1}}, "ground_state": {"method": "r²SCAN", "program": "our DFT code", "energy_above_hull_meV_per_atom": 131, "magnetic_order": "none"}, "run_times": {"this_property": ["Our DFT code, r²SCAN single point with Bader charges (8 atoms, 400 k-points): 8 s on 4 vCPUs (AMD EPYC)."]}}